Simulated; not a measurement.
{"formula": "Rb2AsI5", "space_group": "I4mm", "property": "electric field gradients and quadrupole couplings", "method": {"name": "r²SCAN+rVV10", "program": "dft", "known_error": "In our tests on 74 crystals, 83 quadrupole couplings of various elements lay typically 10% from the measured ones, and within 25% four times in five, though small ones can be far off."}, "notes": ["The gradients are for atoms at rest. Vzz is the tensor's principal value of largest size. A coupling is the size of eQVzz/h, for the isotope's tabulated quadrupole moment Q (Stone, IAEA, INDC(NDS)-0833, 2021). A site's number counts its element's sites in the structure's order.", "Spin–orbit coupling is left out, which can move the gradients at and beside I. In our tests it moved some heavy elements' by next to nothing, and Bi's in Bi₂Se₃ by over half.", "The remaining notes are on the crystal's structure and ground state.", "The gap of a halide in r²SCAN+rVV10 is typically 25 to 35% too narrow, by our tests.", "With spin–orbit coupling a gap in r²SCAN+rVV10 is usually too narrow, so it needn't be nearer the real one than the gap without."], "values": {"sites": {"Rb": {"Vzz_1e21_V_per_m2": -0.6, "asymmetry": 0.7, "isotope": "87Rb", "quadrupole_coupling_size_MHz": 1.94, "highest_NQR_line_MHz": 1.04}, "As": {"Vzz_1e21_V_per_m2": -5.24, "asymmetry": 0.0, "isotope": "75As", "quadrupole_coupling_size_MHz": 39.4, "highest_NQR_line_MHz": 19.7}, "I1": {"Vzz_1e21_V_per_m2": 91.1, "asymmetry": 0.0, "Vzz_axis": "along c (towards a neighbouring As)", "isotope": "127I", "quadrupole_coupling_size_MHz": 1516, "highest_NQR_line_MHz": 455}, "I2": {"Vzz_1e21_V_per_m2": 42.2, "asymmetry": 0.04, "Vzz_axis": "at right angles to c (towards a neighbouring As)", "isotope": "127I", "quadrupole_coupling_size_MHz": 703, "highest_NQR_line_MHz": 211}}}, "structure": {"cell": {"a": 8.454, "c": 9.993}, "sites": [["Rb", "4b", 0, 0.5, 0], ["As", "2a", 0, 0, 0.2319], ["I", "2a", 0, 0, 0.9761], ["I", "8c", 0.2401, 0.2401, 0.2507]], "relaxed_in": "r²SCAN+rVV10", "starting_structure": "a calculated one from the Alexandria database"}, "ground_state": {"method": "r²SCAN+rVV10", "program": "dft", "energy_above_hull_meV_per_atom": 41, "magnetic_order": "none"}, "notes_on_the_results": {"notes": ["By Löwdin's projections, I1's p orbital along the axis of Vzz holds 1.25 electrons, and the two across it 1.92 each on average; I2's p orbital along the axis of Vzz holds 1.57 electrons, and the two across it 1.93 each on average. These counts move charge from anions to cations, so they compare only between sites with like neighbours, and to about 0.03 electron. In our tests such counts followed large changes of a gradient, but not always those of about 10%."]}, "run_times": {"this_property": ["r²SCAN+rVV10 single point with electric field gradients (8 atoms, 5×5×5 k-mesh): 33 s on 4 vCPUs (Intel Xeon).", "r²SCAN+rVV10 single point (8 atoms, 5×5×5 k-mesh): 39 s on 4 vCPUs (Intel Xeon).", "Together these used 4.8 vCPU-minutes."]}}